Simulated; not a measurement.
{"formula": "Ba3Nb5O15", "space_group": "P4/mbm", "property": "band gap", "method": {"name": "HSE06, without phonons or spin–orbit coupling", "program": "dft", "known_error": "In our tests HSE06 closed several narrow gaps, of up to 0.3 eV, and an optical one of 0.75 eV. A zero can also be false where the real crystal has a lower symmetry."}, "notes": ["The calculation keeps the crystal's symmetry, so it could miss a gap that needs orbitals or charges to order, or atoms to pair."], "caution": "The crystal's structure or ground state is in some doubt; see the notes after the results.", "values": {"band_gap_eV": 0.0}, "structure": {"cell": {"a": 12.644, "c": 3.987}, "sites": [["Ba", "2a", 0, 0, 0], ["Ba", "4g", 0.169, 0.669, 0], ["Nb", "2c", 0, 0.5, 0.5], ["Nb", "8j", 0.0772, 0.2132, 0.5], ["O", "2d", 0, 0.5, 0], ["O", "4h", 0.2805, 0.7805, 0.5], ["O", "8i", 0.0779, 0.2087, 0], ["O", "8j", 0.0071, 0.6565, 0.5], ["O", "8j", 0.0687, 0.8601, 0.5]], "relaxed_in": "r²SCAN", "starting_structure": "a calculated one from the Materials Project"}, "ground_state": {"method": "r²SCAN", "program": "dft", "energy_above_hull_meV_per_atom": 1, "band_gap_eV": 0.0, "magnetic_order": "none"}, "notes_on_the_results": {"notes": ["The remaining notes are on the crystal's structure and ground state.", "The ground state's Fermi level lies about 0.5 eV above a gap of about 2.3 eV, with 2 electrons between them for every 46 atoms. A functional without exact exchange, or a high symmetry, can spread out a carrier that the real crystal traps."]}, "run_times": {"this_property": ["HSE06 single point with band energies (46 atoms, 32 k-points, bands at 2 k-points): 7.9 min on 32 vCPUs (AMD EPYC).", "HSE06 single point (46 atoms, 32 k-points): 4.3 min on 32 vCPUs (Intel Xeon).", "Together these used 6.5 vCPU-hours."]}}